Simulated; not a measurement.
{"formula": "YScMg2Au4", "space_group": "R-3m", "property": "optical response and colour of a metal", "method": {"name": "r²SCAN", "program": "dft", "known_error": "In our tests on 21 metals, its reflectance near 633 nm missed the measured one by 4 percentage points in the median, but by 19 to 28 in copper, TiN and AuAl₂, and in an earlier test by 38 in VN."}, "notes": ["The spectrum is that of independent particles, without local fields or spin–orbit coupling. The free electrons' damping isn't calculated, but taken as 0.1 eV. The transitions between bands are smeared by 0.1 eV, and their lifetimes, which would smooth peaks and dips, are left out.", "A reflectance is a flat surface's at normal incidence, and the colour is that of its mirror reflection in daylight. They and ε are means over polarisations. The film is free-standing and has that mean ε, and the sunlight is AM1.5G. The sphere is far smaller than the wavelength, and a value for a range is a mean over photon energy.", "r²SCAN puts the filled d bands of Au too high, so any transitions from them begin too low, in a true metal by some tenths of an eV.", "The lowest plasmon is taken as the first energy at which ε₁ rises through zero with an ε₂ under 2, or under 5 if that zero is sharp. The strongest peak of energy loss can lie far higher. Over 8 eV ε₁ often grazes zero, so the plasmon can be many eV wide, and another zero could have counted. Its energy hasn't been tested against measurement."], "structure": {"cell": {"a": 4.742, "c": 23.989}, "sites": [["Y", "3a", 0, 0, 0], ["Sc", "3b", 0, 0, 0.5], ["Mg", "6c", 0, 0, 0.2469], ["Au", "6c", 0, 0, 0.1275], ["Au", "6c", 0, 0, 0.3835]], "relaxed_in": "r²SCAN", "starting_structure": "a calculated one from the Alexandria database"}, "values": {"unscreened_plasma_energy_of_free_electrons_eV": 5.77, "least_unscreened_plasma_energy_over_polarisations_eV": 5.46, "polarisation_of_plasmon_and_onset": "none, as they are those of the mean ε", "lowest_plasmon_eV": 11.54, "interband_onset_eV": null, "reflectance_percent": {"450 nm": 45, "550 nm": 48, "633 nm": 68, "650 nm": 71}, "permittivity_at_633_nm": {"ε1": -7.4, "ε2": 5.9}, "interband_ε2": {"0.5 eV": 102, "0.75 eV": 37, "1 eV": 18, "1.25 eV": 11, "1.5 eV": 7.3, "2 eV": 5.6, "3 eV": 7.7, "5 eV": 6.4}, "plasmonic_quality_−ε1/ε2_at_633_nm": 1.3, "colour_CIELAB": {"L*": 77, "a*": 9, "b*": 7, "C*": 12}, "sunlight_absorbed_by_an_opaque_piece_percent": 28, "daylight_through_a_10_nm_film_percent": 48, "width_of_hyperbolic_range_eV": 0.0, "absorption_of_a_small_sphere_in_water_um2_per_um3": {"400 to 700 nm": 31, "700 to 1350 nm": 3.0}, "mean_interband_ε2_from_800_to_2500_nm": 27}, "ground_state": {"method": "r²SCAN", "program": "dft", "energy_above_hull_meV_per_atom": 6, "magnetic_order": "none"}, "notes_on_the_results": {"notes": ["The free electrons' plasma energy is 5.77 eV (5.9 across c and 5.5 along c). The mean ε₁ first rises through zero at 4.40 eV, but with an ε₂ of 5.4 that is too damped to count as a plasmon. The lowest zero that is sharp, or has little loss, is the plasmon at 11.54 eV.", "Up to 8 eV, the mean ε₂ of the transitions between bands has local peaks of 8.7 at 2.8 eV and 6.5 at 5.1 eV. It is already over 1 at 0.3 eV, the lowest energy that is looked at, so no onset is given. A clear window, in which it stays under 1 just above the plasmon, is looked for only where the plasmon lies under 5 eV.", "At 633 nm, depending on the polarisation, it reflects 66% across c and 70% along c, a contrast of 4 points.", "The absorption of a small sphere of it in water has no strong, clear peak between 0.5 and 5 eV. The sphere's plasmon needs ε₁ near −3.5 and a small ε₂.", "From 5.28 eV to 5.67 eV, ε₁ is negative for one polarisation and positive for another, and that is the widest of several such stretches. But to count as hyperbolic it has to be larger in size than ε₂ in both, and no such range is 0.05 eV wide. Within that stretch it comes nearest at 5.65 eV, where ε is 0.12 + 6.7i across c and −0.08 + 5.8i along c."]}, "run_times": {"this_property": ["r²SCAN single point with independent-particle optics (8 atoms, 400 k-points, 116 bands, k·p interpolation between the k-points): 75 s on 4 vCPUs (AMD EPYC)."]}}